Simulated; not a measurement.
{"layers_of": "BH", "formula": "BH", "series": "Only the coverage changes.", "face": "Cu(111)", "about": "Part of a network of reactions for the thermal atomic layer deposition of Cu on itself. The slab was cut from the crystal at rev-vdW-DF2's lattice (a = 3.608 Å), and is 6.2 Å thick, with its lowest 50% of atoms held. In rev-vdW-DF2's tests of this slab with Cl, CO and an adatom, a finer k-mesh than the energies' moved an energy of adsorption by up to 0.02 eV (1.4%), a wider cell (where the site was the same) by 0.03 eV (2.2%), and more held layers by 0.04 eV (3.0%), where the percentages are of those energies' mean size.", "method": "Plane-wave PAW DFT in our DFT code. rev-vdW-DF2 made the structures and vibrations, from starts that learned potentials proposed, and r²SCAN+rVV10, optB88-vdW and RPBE are single points on those structures. optB88-vdW is close kin to rev-vdW-DF2, so their agreement shows little. RPBE has no dispersion, so it binds large fragments too weakly, to the slab and to each other. A star marks what is adsorbed. Energies are electronic, with no zero-point energy unless they say so. PET-MAD ran with D3 dispersion. The slab is Cu64, with its lowest 32 atoms held, in a cell of 0.90 nm² by 22.5 Å, with a dipole correction. Its k-mesh is 2×2 shifted for structures and 4×4 shifted for energies, which are extrapolated from a Gaussian smearing of 0.2 eV. Each energy had a search for lower electronic states. rev-vdW-DF2's also tested for a magnet, and the other methods have spin only where it found one. Each layer is the lowest that was found with every copy whole and touching the slab, and with no atom of the slab over about 1.8 Å from its site. It has to repeat with the cell, so an order that doesn't fit is missed. Copies may not come within bonding distance, of about 1.25 single bonds, except by metal, Si or B atoms, or as bare P. Nothing here tests a layer against breaking up, or against a compound of the film.", "known_errors": ["Against 9 binding energies of H, O and small molecules on Ru, Rh and Ir, derived from measurements, the mean absolute error was 0.33 eV (29% of the mean size) in rev-vdW-DF2, 0.49 (43%) in r²SCAN+rVV10, 0.33 (29%) in optB88-vdW and 0.29 (25%) in RPBE. In rev-vdW-DF2, all of them were too strong. RPBE's error is mostly that of NH₃ and two alkanes, which it binds too weakly or not at all. In rev-vdW-DF2, 7 differences between them of over 0.2 eV (0.61 on average) were 25% off, and 100% had the right sign. So rev-vdW-DF2 missed our pass mark (0.2 eV and 25%, with differences under 50% off and 85% right in sign). Trends between faces are barely tested. No measured case had a halogen, a precursor or a large ligand, or was on Mo or a compound.", "Against the 7 densest layers seen in vacuum on Ru and Rh, the mean absolute error was 0.10 of a layer (17% of the mean size) in rev-vdW-DF2, 0.14 (23%) in r²SCAN+rVV10, 0.10 (17%) in optB88-vdW and 0.08 (14%) in RPBE. Ours end where one more molecule binds by under 30 kT, partly at assumed temperatures, and Cl's and Br's were 56% and 31% too dense in rev-vdW-DF2, though slow sticking may limit the measured ones. Against 2 measured falls of binding with coverage on Ru, the mean absolute error was 0.18 eV (41% of the mean size) in rev-vdW-DF2, 0.15 (34%) in r²SCAN+rVV10, 0.18 (40%) in optB88-vdW and 0.07 (16%) in RPBE. So rev-vdW-DF2 met our pass mark (20% in the layers, and 0.2 eV and 50% in the falls). No measured case was of a large ligand, or on Mo or a compound.", "For 42 random fragments and faces, a search twice as long from another seed differed by 0.010 eV a copy on average over 216 counts (4% of their mean change with coverage), and 0.24 at worst, where no atom of the slab had moved by over 0.8 Å. Where one had, it was 0.037 eV a copy on average over 69 counts (11% of their mean change with coverage), and 0.23 at worst.", "In 54 random cases with no spin in the narrower cells, VASP's r²SCAN+rVV10 gave the changes in a copy's mean energy with coverage within 0.011 eV of this program's on average (2.4% of their mean size), and 0.05 eV at worst."], "search": "At each count the learned potential PET-MAD began 80 to 96 relaxations, of ordered and random arrangements and of changes to the lowest. Another learned potential also ranked the lowest, with short anneals. DFT relaxed up to 4 of each count, and a lower one may exist.", "reaction": "BH3(g) → BH* + H2(g)", "how_to_read": "A further copy's energy is the mean for those added since the row before. Structures have z from the clean slab's highest atom. Distances between copies leave out H. Only the last listed copy vibrates, with everything else still, and it needn't be a typical one.", "clean_face_in_rev-vdW-DF2": {"sides_Å": [[10.2, 0.0], [-5.1, 8.84]], "repeats_of_its_smallest_cell": 16, "work_function_eV": 5.02, "highest_atoms_Å": "Cu -0.03 1.49 -2.06; Cu -1.30 3.70 -2.06; Cu -2.58 5.91 -2.06; Cu -3.85 8.12 -2.06; Cu 2.52 1.49 -2.06; Cu 1.25 3.70 -2.06; Cu -0.03 5.91 -2.06; Cu -1.30 8.12 -2.06; Cu 5.08 1.49 -2.06; Cu 3.80 3.70 -2.06; Cu 2.52 5.91 -2.06; Cu 1.25 8.12 -2.06; Cu 7.63 1.49 -2.06; Cu 6.35 3.70 -2.06; Cu 5.07 5.91 -2.06; Cu 3.80 8.12 -2.06; Cu 1.24 0.75 0.00; Cu -0.03 2.96 0.00; Cu -1.31 5.17 0.00; Cu -2.58 7.38 0.00; Cu 3.80 0.75 0.00; Cu 2.52 2.96 0.00; Cu 1.24 5.17 0.00; Cu -0.03 7.38 0.00; Cu 6.35 0.75 0.00; Cu 5.07 2.96 0.00; Cu 3.80 5.17 0.00; Cu 2.52 7.38 0.00; Cu 8.90 0.75 0.00; Cu 7.62 2.96 0.00; Cu 6.35 5.17 0.00; Cu 5.07 7.38 0.00"}, "layers": [{"copies": 1, "per_nm²": 1.1, "each_further_copy_eV": {"rev-vdW-DF2": -0.3, "r²SCAN+rVV10": -0.39, "optB88-vdW": -0.2, "RPBE": -0.01, "range": "0.38 eV, 169% of their mean size (0.19 eV without RPBE)", "signs": "too near zero to tell"}, "in_rev-vdW-DF2": {"copies_by_their_bonds": {"B to 3 Cu": 1}, "bonds_to_the_slab_Å": {"B–Cu": "2.02 to 2.03"}, "mean_bader_charge_e": -0.03, "work_function_eV": 5.09, "largest_move_of_a_slab_atom_Å": 0.06, "the_last_copy's_wavenumbers_cm-1": "272 284 496 507 513 2568", "structure_Å": "B -3.85 6.64 1.41; H -3.87 6.65 2.61"}}, {"copies": 4, "per_nm²": 4.4, "each_further_copy_eV": {"rev-vdW-DF2": -1.27, "r²SCAN+rVV10": -1.38, "optB88-vdW": -1.14, "RPBE": -0.97, "range": "0.41 eV, 34% of their mean size (0.24 eV without RPBE)", "signs": "agree"}, "mean_of_all_copies_eV": {"rev-vdW-DF2": -1.02, "r²SCAN+rVV10": -1.13, "optB88-vdW": -0.9, "RPBE": -0.73}, "in_rev-vdW-DF2": {"copies_by_their_bonds": {"B to 2 Cu": 2, "B to 3 Cu": 2}, "bonds_to_the_slab_Å": {"B–Cu": "2.04 to 2.37"}, "to_the_nearest_other_copy_Å": "1.73", "contacts_of_bonding_length_between_copies": {"B–B": 5}, "mean_bader_charge_e": -0.13, "work_function_eV": 5.38, "largest_move_of_a_slab_atom_Å": 0.21, "the_last_copy_is_bonded": "B to 3 Cu", "the_last_copy's_wavenumbers_cm-1": "388 447 599 642 677 2385", "structure_Å": "B 5.42 5.46 1.83; H 5.24 4.67 2.73; B 4.26 6.71 1.53; H 3.30 7.09 2.17; B -4.26 7.17 1.84; H -4.11 7.96 2.73; B -3.10 5.92 1.54; H -2.14 5.54 2.19"}}, {"copies": 6, "per_nm²": 6.7, "each_further_copy_eV": {"rev-vdW-DF2": -1.1, "r²SCAN+rVV10": -1.23, "optB88-vdW": -0.95, "RPBE": -0.78, "range": "0.45 eV, 44% of their mean size (0.28 eV without RPBE)", "signs": "agree"}, "mean_of_all_copies_eV": {"rev-vdW-DF2": -1.05, "r²SCAN+rVV10": -1.17, "optB88-vdW": -0.92, "RPBE": -0.75}, "in_rev-vdW-DF2": {"copies_by_their_bonds": {"B to 3 Cu": 3, "B to 2 Cu": 2, "B to 1 Cu": 1}, "bonds_to_the_slab_Å": {"B–Cu": "2.04 to 2.41"}, "to_the_nearest_other_copy_Å": "1.63 to 1.75", "contacts_of_bonding_length_between_copies": {"B–B": 8, "B–H": 1}, "mean_bader_charge_e": -0.11, "work_function_eV": 5.08, "largest_move_of_a_slab_atom_Å": 0.19, "the_last_copy_is_bonded": "B to 3 Cu", "the_last_copy's_wavenumbers_cm-1": "222 438 556 694 739 2481", "structure_Å": "B 1.20 3.19 1.84; H 0.98 2.27 2.59; B 2.77 3.96 1.93; H 3.65 3.62 2.68; B -0.09 4.32 1.49; H -1.17 4.66 1.96; B 1.33 4.88 2.37; H 1.03 5.34 3.44; B 2.62 5.73 1.63; H 3.12 6.49 2.60; B 3.91 6.72 1.56; H 4.83 7.23 2.17"}}, {"copies": 8, "per_nm²": 8.9, "each_further_copy_eV": {"rev-vdW-DF2": -0.97, "r²SCAN+rVV10": -1.08, "optB88-vdW": -0.86, "RPBE": -0.59, "range": "0.49 eV, 56% of their mean size (0.22 eV without RPBE)", "signs": "agree"}, "mean_of_all_copies_eV": {"rev-vdW-DF2": -1.03, "r²SCAN+rVV10": -1.14, "optB88-vdW": -0.9, "RPBE": -0.71}, "in_rev-vdW-DF2": {"copies_by_their_bonds": {"B to 3 Cu": 5, "B to 2 Cu": 2, "B to 1 Cu": 1}, "bonds_to_the_slab_Å": {"B–Cu": "2.07 to 2.45"}, "to_the_nearest_other_copy_Å": "1.73 to 1.76", "contacts_of_bonding_length_between_copies": {"B–B": 10}, "mean_bader_charge_e": -0.12, "work_function_eV": 5.52, "largest_move_of_a_slab_atom_Å": 0.19, "the_last_copy_is_bonded": "B to 2 Cu", "the_last_copy's_wavenumbers_cm-1": "397 542 636 752 761 2518", "structure_Å": "B 2.56 5.92 1.51; H 2.85 7.03 1.93; B 1.32 5.04 2.34; H 1.02 5.61 3.35; B -0.07 4.40 1.53; H -1.16 4.78 1.96; B 6.37 7.08 1.53; H 6.36 6.12 2.28; B -2.97 8.57 1.55; H -2.15 9.06 2.31; B -4.69 8.58 1.53; H -5.52 9.06 2.28; B 2.81 4.23 1.88; H 3.71 3.93 2.63; B 1.28 3.36 1.89; H 1.09 2.41 2.60"}}, {"copies": 10, "per_nm²": 11.1, "each_further_copy_eV": {"rev-vdW-DF2": -1.18, "r²SCAN+rVV10": -1.23, "optB88-vdW": -1.06, "RPBE": -0.84, "range": "0.39 eV, 36% of their mean size (0.17 eV without RPBE)", "signs": "agree"}, "mean_of_all_copies_eV": {"rev-vdW-DF2": -1.06, "r²SCAN+rVV10": -1.16, "optB88-vdW": -0.94, "RPBE": -0.73}, "in_rev-vdW-DF2": {"copies_by_their_bonds": {"B to 1 Cu": 4, "B to 3 Cu": 3, "B to 2 Cu": 2, "B to 3 Cu; H to 1 Cu": 1}, "bonds_to_the_slab_Å": {"B–Cu": "2.05 to 2.40", "H–Cu": "1.84"}, "to_the_nearest_other_copy_Å": "1.71 to 1.75", "contacts_of_bonding_length_between_copies": {"B–B": 14}, "mean_bader_charge_e": -0.11, "work_function_eV": 5.62, "largest_move_of_a_slab_atom_Å": 0.25, "the_last_copy_is_bonded": "B to 1 Cu", "the_last_copy's_wavenumbers_cm-1": "399 602 670 721 783 2508", "structure_Å": "B 5.68 7.05 1.95; H 5.02 6.31 2.62; B -2.28 8.68 1.50; H -1.35 9.43 1.85; B 2.80 4.24 1.87; H 3.72 3.96 2.59; B 1.29 3.34 1.87; H 1.11 2.40 2.59; B -0.08 4.36 1.53; H -1.16 4.69 1.98; B 5.01 8.60 1.49; H 4.03 9.24 1.91; B -2.81 7.13 2.04; H -2.10 6.49 2.77; B -3.74 8.58 2.42; H -3.79 9.10 3.50; B 2.48 5.93 1.51; H 2.71 7.06 1.93; B 1.30 5.01 2.36; H 0.99 5.55 3.39"}}, {"copies": 12, "per_nm²": 13.3, "each_further_copy_eV": {"rev-vdW-DF2": -0.65, "r²SCAN+rVV10": -0.71, "optB88-vdW": -0.46, "RPBE": -0.26, "range": "0.45 eV, 87% of their mean size (0.25 eV without RPBE)", "signs": "agree"}, "mean_of_all_copies_eV": {"rev-vdW-DF2": -0.99, "r²SCAN+rVV10": -1.09, "optB88-vdW": -0.86, "RPBE": -0.65}, "in_rev-vdW-DF2": {"copies_by_their_bonds": {"B to 1 Cu": 4, "B to 3 Cu": 4, "B to 2 Cu": 3, "B to 2 Cu; H to 1 Cu": 1}, "bonds_to_the_slab_Å": {"B–Cu": "2.04 to 2.43", "H–Cu": "1.84"}, "to_the_nearest_other_copy_Å": "1.69 to 1.75", "contacts_of_bonding_length_between_copies": {"B–B": 18, "B–H": 2}, "mean_bader_charge_e": -0.1, "work_function_eV": 5.23, "largest_move_of_a_slab_atom_Å": 0.2, "the_last_copy_is_bonded": "B to 2 Cu", "the_last_copy's_wavenumbers_cm-1": "356 602 676 758 782 2596", "structure_Å": "B 3.14 0.81 2.00; H 4.39 0.49 2.47; B 2.62 4.02 1.83; H 3.38 3.46 2.76; B 1.41 0.26 2.45; H 1.06 0.70 3.52; B 1.26 5.01 2.32; H 1.06 5.55 3.38; B -2.48 7.84 2.35; H -2.08 7.33 3.37; B -0.97 8.31 1.64; H 0.04 7.65 1.88; B -0.19 4.51 1.47; H -1.26 4.96 1.87; B 10.23 -0.06 1.51; H 9.12 0.36 1.88; B 2.65 5.75 1.60; H 3.09 6.73 2.15; B 6.12 7.42 1.90; H 5.70 6.46 2.50; B 3.62 2.48 1.84; H 4.87 2.64 1.89; B 0.98 3.36 1.89; H 0.74 2.49 2.67"}}, {"copies": 14, "per_nm²": 15.5, "each_further_copy_eV": {"rev-vdW-DF2": -1.02, "r²SCAN+rVV10": -1.08, "optB88-vdW": -0.97, "RPBE": -0.68, "range": "0.40 eV, 43% of their mean size (0.11 eV without RPBE)", "signs": "agree"}, "mean_of_all_copies_eV": {"rev-vdW-DF2": -0.99, "r²SCAN+rVV10": -1.08, "optB88-vdW": -0.87, "RPBE": -0.66}, "in_rev-vdW-DF2": {"copies_by_their_bonds": {"B to 3 Cu": 5, "B to 2 Cu": 4, "B to 1 Cu": 4, "no bond to the slab": 1}, "bonds_to_the_slab_Å": {"B–Cu": "2.04 to 2.39"}, "to_the_nearest_other_copy_Å": "1.63 to 1.74", "contacts_of_bonding_length_between_copies": {"B–B": 20, "B–H": 2}, "mean_bader_charge_e": -0.09, "work_function_eV": 5.46, "largest_move_of_a_slab_atom_Å": 0.3, "the_last_copy_is_bonded": "B to 3 Cu", "the_last_copy's_wavenumbers_cm-1": "394 468 644 723 823 2294", "structure_Å": "B 5.96 7.41 1.92; H 5.39 6.53 2.52; B 2.94 0.57 1.99; H 3.46 1.45 2.63; B 2.96 4.44 1.85; H 3.92 4.24 2.55; B 1.50 3.52 1.92; H 1.37 2.49 2.51; B 0.10 4.48 1.93; H 0.35 5.67 2.44; B 10.15 -0.04 1.47; H 9.04 0.38 1.84; B -2.60 7.72 2.40; H -2.23 7.10 3.37; B 1.32 0.19 2.48; H 0.95 0.68 3.52; B 2.53 6.07 1.53; H 2.58 7.23 1.91; B 1.54 5.07 2.72; H 1.61 5.24 3.91; B 7.55 2.77 2.24; H 7.10 1.94 2.97; B 7.17 4.20 1.54; H 6.18 4.86 1.80; B -1.45 3.95 2.00; H -1.36 2.69 2.47; B -1.20 8.11 1.47; H -0.08 7.73 1.83"}}, {"copies": 16, "per_nm²": 17.7, "each_further_copy_eV": {"rev-vdW-DF2": -1.01, "r²SCAN+rVV10": -1.04, "optB88-vdW": -0.85, "RPBE": -0.56, "range": "0.48 eV, 55% of their mean size (0.19 eV without RPBE)", "signs": "agree"}, "mean_of_all_copies_eV": {"rev-vdW-DF2": -1.0, "r²SCAN+rVV10": -1.08, "optB88-vdW": -0.87, "RPBE": -0.65}, "in_rev-vdW-DF2": {"copies_by_their_bonds": {"B to 2 Cu": 7, "B to 1 Cu": 5, "B to 3 Cu": 4}, "bonds_to_the_slab_Å": {"B–Cu": "2.02 to 2.49"}, "to_the_nearest_other_copy_Å": "1.63 to 1.73", "contacts_of_bonding_length_between_copies": {"B–B": 24, "B–H": 3}, "mean_bader_charge_e": -0.08, "work_function_eV": 5.3, "largest_move_of_a_slab_atom_Å": 0.26, "the_last_copy_is_bonded": "B to 1 Cu", "the_last_copy's_wavenumbers_cm-1": "333 464 657 965 1457 2010", "structure_Å": "B 6.92 3.81 1.81; H 6.82 5.01 1.99; B 10.11 -0.12 1.44; H 9.01 0.28 1.83; B -0.24 4.36 1.54; H -1.22 4.48 2.41; B -1.21 8.21 1.44; H -0.09 7.82 1.80; B 2.87 0.62 1.99; H 3.32 1.49 2.70; B 2.51 4.27 2.05; H 3.21 3.82 3.08; B 1.28 0.13 2.47; H 0.89 0.54 3.54; B 1.11 3.39 2.00; H 0.94 2.54 2.81; B 2.60 5.92 1.74; H 2.79 6.99 2.25; B 6.02 7.36 1.83; H 5.51 6.46 2.41; B -2.58 7.74 2.37; H -2.20 7.11 3.34; B 1.06 5.17 2.29; H 0.69 5.79 3.26; B -1.65 3.33 1.92; H -1.39 2.40 2.63; B 6.04 2.34 1.82; H 6.44 1.32 2.32; B 4.03 4.75 2.63; H 4.22 5.44 3.58; B 5.23 3.73 2.00; H 4.84 2.49 2.32"}}, {"copies": 17, "per_nm²": 18.9, "each_further_copy_eV": {"rev-vdW-DF2": -0.23, "r²SCAN+rVV10": -0.25, "optB88-vdW": 0.08, "RPBE": 0.13, "range": "0.38 eV, 220% of their mean size (0.33 eV without RPBE)", "signs": "differ"}, "mean_of_all_copies_eV": {"rev-vdW-DF2": -0.95, "r²SCAN+rVV10": -1.03, "optB88-vdW": -0.81, "RPBE": -0.6}, "in_rev-vdW-DF2": {"copies_by_their_bonds": {"B to 2 Cu": 7, "B to 1 Cu": 5, "B to 3 Cu": 3, "B to 3 Cu; H to 1 Cu": 1, "no bond to the slab": 1}, "bonds_to_the_slab_Å": {"B–Cu": "2.04 to 2.47", "H–Cu": "1.77"}, "to_the_nearest_other_copy_Å": "1.60 to 1.80", "contacts_of_bonding_length_between_copies": {"B–B": 26, "B–H": 6}, "mean_bader_charge_e": -0.08, "work_function_eV": 4.88, "largest_move_of_a_slab_atom_Å": 0.23, "the_last_copy_is_bonded": "B to 3 Cu", "the_last_copy's_wavenumbers_cm-1": "373 510 651 732 1556 1883", "structure_Å": "B 4.22 3.65 1.84; H 5.16 4.01 2.71; B 1.47 3.97 2.05; H 1.52 2.93 2.62; B 1.33 5.56 2.17; H 1.12 6.56 2.78; B 2.98 4.86 1.99; H 3.35 5.91 2.47; B 6.12 3.86 1.78; H 6.53 5.03 1.77; B 3.91 1.96 1.89; H 4.85 1.44 2.68; B 2.41 0.74 1.86; H 2.89 1.64 2.71; B 5.75 7.41 2.02; H 5.47 6.44 2.66; B -0.16 4.50 1.77; H -0.90 5.45 1.99; B 0.88 0.25 2.64; H 0.76 0.49 3.82; B 7.34 2.77 2.22; H 7.21 1.76 2.85; B 5.04 0.46 1.76; H 6.25 0.31 1.84; B -1.48 8.27 1.54; H -0.49 8.32 2.51; B -1.12 3.04 1.87; H -1.87 3.47 2.86; B -2.84 7.91 2.47; H -2.46 7.50 3.54; B 9.57 -0.30 1.82; H 8.60 -0.55 2.51; B -0.19 1.34 1.60; H -0.46 2.11 2.62"}}, {"copies": 20, "per_nm²": 22.2, "each_further_copy_eV": {"rev-vdW-DF2": -0.1, "r²SCAN+rVV10": -0.04, "optB88-vdW": 0.04, "RPBE": 0.35, "range": "0.45 eV, 340% of their mean size (0.14 eV without RPBE)", "signs": "differ"}, "mean_of_all_copies_eV": {"rev-vdW-DF2": -0.82, "r²SCAN+rVV10": -0.88, "optB88-vdW": -0.69, "RPBE": -0.46}, "in_rev-vdW-DF2": {"copies_by_their_bonds": {"B to 1 Cu": 10, "B to 2 Cu": 5, "B to 3 Cu": 4, "no bond to the slab": 1}, "bonds_to_the_slab_Å": {"B–Cu": "2.01 to 2.49"}, "to_the_nearest_other_copy_Å": "1.59 to 1.77", "contacts_of_bonding_length_between_copies": {"B–B": 34, "B–H": 5}, "mean_bader_charge_e": -0.06, "work_function_eV": 5.08, "largest_move_of_a_slab_atom_Å": 0.24, "the_last_copy_is_bonded": "B to 1 Cu", "the_last_copy's_wavenumbers_cm-1": "274 572 684 806 944 2522", "structure_Å": "B 4.98 7.60 2.30; H 4.97 8.47 3.13; B 7.14 -0.92 1.92; H 7.15 0.28 1.97; B 5.42 -0.97 2.12; H 4.87 -0.15 2.77; B 1.54 -0.82 1.55; H 1.78 0.24 2.05; B 6.97 5.12 2.52; H 6.44 4.97 3.60; B 3.47 5.20 2.42; H 4.06 5.31 3.48; B 1.72 5.12 2.51; H 1.26 5.22 3.63; B -1.52 5.13 2.46; H -0.99 5.33 3.54; B 5.27 2.54 2.00; H 5.88 1.80 2.70; B 3.64 2.25 1.59; H 3.43 1.20 2.13; B 0.95 3.19 1.95; H 0.98 2.07 2.41; B 8.75 2.31 1.45; H 9.01 1.26 2.00; B -2.31 3.53 2.34; H -2.54 2.90 3.34; B 4.23 3.81 1.76; H 5.38 3.71 2.51; B 2.63 3.61 2.52; H 2.70 3.13 3.63; B -0.69 3.83 1.77; H 0.13 3.72 2.80; B 6.16 6.45 1.91; H 5.33 6.55 2.95; B 3.44 6.92 1.85; H 2.86 7.59 2.88; B 0.99 6.49 1.70; H -0.05 6.70 2.52; B -2.37 6.68 2.13; H -1.91 7.41 2.95"}}], "denser_layers": "With 21 copies PET-MAD's relaxations left no such layer: a copy rose out of contact with the slab (19 starts); a copy broke up (13 starts). DFT didn't try that count. So the last row is where the search ended, and a real layer may saturate before or after it.", "unevenness": "In rev-vdW-DF2 these counts lie above patches of a thinner and a denser layer: 4 (0.14 eV a cell), 8 (0.23 eV a cell), 12 (0.49 eV a cell). Either the copies gather into islands, or the cell or the search missed a lower arrangement.", "lower_structures": ["In rev-vdW-DF2, with 16 in the cell, a start in which a copy broke up ended 0.15 eV a cell lower, so that layer is at best metastable.", "In rev-vdW-DF2, with 20 in the cell, a start in which a copy broke up ended 4.49 eV a cell lower, so that layer is at best metastable."], "whether_the_methods_agree_on_further_copies": {"margin_eV": 0.05, "on_each_member's_sign": {"agree": 7, "disagree": 2, "too_close_to_tell": 1}, "on_each_pair's_order": {"agree": 39, "disagree": 0, "too_close_to_tell": 6}}, "run_times": ["a search for a fragment's layers with the learned potential PET-MAD (106 atoms): 4,349 s on 16 vCPUs (AMD EPYC).", "anneals by molecular dynamics, and relaxations with a learned potential, and not DFT, 10 runs (66 to 104 atoms): 87 to 149 s each on one shared H100.", "relaxations with a learned potential, and not DFT, 10 runs (66 to 104 atoms): 1 to 5 s each on one shared H100.", "rev-vdW-DF2 relaxation of a slab in our DFT code, 40 runs (64 to 104 atoms): 33 to 680 s each on 16 vCPUs (AMD EPYC, Intel Xeon).", "rev-vdW-DF2 single point on a slab in our DFT code, with a search for lower electronic states, 12 runs (64 to 104 atoms): 61 to 776 s each on 16 vCPUs (AMD EPYC, Intel Xeon).", "r²SCAN+rVV10 single point on a slab in our DFT code, with a search for lower electronic states, 11 runs (64 to 104 atoms): 152 to 557 s each on 16 vCPUs (AMD EPYC, Intel Xeon).", "optB88-vdW single point on a slab in our DFT code, with a search for lower electronic states, 11 runs (64 to 104 atoms): 51 to 294 s each on 16 vCPUs (AMD EPYC, Intel Xeon).", "RPBE single point on a slab in our DFT code, with a search for lower electronic states, 11 runs (64 to 104 atoms): 42 to 198 s each on 16 vCPUs (AMD EPYC, Intel Xeon).", "rev-vdW-DF2 force constants of an adsorbate by finite differences in our DFT code, 10 runs (66 to 104 atoms): 146 to 598 s each on 16 vCPUs (AMD EPYC, Intel Xeon)."]}